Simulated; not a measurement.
{"formula": "Yb2Au2Pb", "space_group": "P4/mbm", "property": "Bader charges", "method": {"name": "r²SCAN, with Bader's analysis of the density", "program": "our DFT code", "known_error": "In our tests on over 100 crystals, our DFT code's and VASP's mean charges of an element differed by 0.01 e in the median, and by about 0.3 e at most, in perchlorates, where our DFT code's match a calculation with all the electrons."}, "notes": ["A Bader charge is not an oxidation state: in a salt it's usually smaller, and in an alloy it also counts how the atoms share the space.", "Our own script averages the atoms' charges, and gives any maximum of the density on a bond between two like atoms of a non-metal or metalloid to those atoms.", "Electrons between the atoms, as in an electride, count as an atom's unless the density has a maximum there.", "The values leave out spin–orbit coupling.", "The remaining notes are on the crystal's structure and ground state.", "A measured crystal that otherwise matches it is reported with a distortion to a lower symmetry, which the calculated one lacks.", "r²SCAN binds trivalent Yb too weakly, by about 0.6 eV for each Yb atom beyond its usual error, and divalent YbCl₂ by 0.4, in our tests against measurement. It also puts Yb's filled 4f levels too high, which narrows the gap of a compound of divalent Yb or closes it."], "caution": "The crystal's structure or ground state is in some doubt; see the notes after the results.", "values": {"mean_charges_e": {"Yb": 1.44, "Au": -1.22, "Pb": -0.45}, "mean_basin_volumes_Å3": {"Yb": 16.5, "Au": 27.8, "Pb": 32.0}}, "structure": {"cell": {"a": 8.059, "c": 3.712}, "sites": [["Yb", "4g", 0.1728, 0.6728, 0], ["Au", "4h", 0.3765, 0.8765, 0.5], ["Pb", "2b", 0, 0, 0.5]], "relaxed_in": "r²SCAN", "starting_structure": "a calculated one from the Materials Project"}, "ground_state": {"method": "r²SCAN", "program": "our DFT code", "energy_above_hull_meV_per_atom": 0, "magnetic_order": "none"}, "notes_on_the_results": {"notes": ["The remaining notes are on the crystal's structure and ground state.", "Spin–orbit coupling takes the ground state's density of states at the Fermi level from 0.81 to 2.19 per eV per atom. So large a change may come from a sharp peak, and is then unreliable."]}, "run_times": {"this_property": ["Our DFT code, r²SCAN single point with Bader charges (10 atoms, 400 k-points): 69 s on 4 vCPUs (Intel Xeon)."]}}